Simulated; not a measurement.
{"formula": "CoRuGaGe", "space_group": "F-43m", "property": "optical response and colour of a metal", "method": {"name": "r²SCAN", "program": "dft", "known_error": "In our tests on 21 metals, its reflectance near 633 nm missed the measured one by 4 percentage points in the median, but by 19 to 28 in copper, TiN and AuAl₂, and in an earlier test by 38 in VN."}, "notes": ["The spectrum is that of independent particles, without local fields or spin–orbit coupling. The free electrons' damping isn't calculated, but taken as 0.1 eV. The transitions between bands are smeared by 0.1 eV, and their lifetimes, which would smooth peaks and dips, are left out.", "A reflectance is a flat surface's at normal incidence, and the colour is that of its mirror reflection in daylight. They and ε are means over polarisations. The film is free-standing and has that mean ε, and the sunlight is AM1.5G. The sphere is far smaller than the wavelength, and a value for a range is a mean over photon energy.", "These are the figures of the magnetic order that is given, and can change much with that order. The plasma energy and colour can be far off if the moments are false. Its magnetic order, with its orbitals, has less symmetry than the structure, and so adds to any difference between polarisations. Domains, or warmth, would average that part out.", "The lowest plasmon is taken as the first energy at which ε₁ rises through zero with an ε₂ under 2, or under 5 if that zero is sharp. The strongest peak of energy loss can lie far higher. Over 8 eV ε₁ often grazes zero, so the plasmon can be many eV wide, and another zero could have counted. Its energy hasn't been tested against measurement.", "The remaining notes are on the crystal's structure and ground state.", "r²SCAN puts the magnetic metals Cr, Fe and Co too low in energy beside many of their compounds, so one that has been made can seem unstable, most of all where that element is among its competing phases.", "r²SCAN can give a metal moments that are too large, or that the real one lacks, and can choose the wrong order."], "caution": "The crystal's structure or ground state is in some doubt; see the notes after the results.", "structure": {"cell": {"a": 5.893}, "sites": [["Co", "4a", 0, 0, 0], ["Ru", "4b", 0.5, 0.5, 0.5], ["Ga", "4c", 0.25, 0.25, 0.25], ["Ge", "4d", 0.75, 0.75, 0.75]], "relaxed_in": "r²SCAN", "starting_structure": "a calculated one from the Alexandria database"}, "values": {"unscreened_plasma_energy_of_free_electrons_eV": 4.79, "lowest_plasmon_eV": 20.36, "interband_onset_eV": null, "reflectance_percent": {"450 nm": 50, "550 nm": 50, "633 nm": 53, "650 nm": 53}, "permittivity_at_633_nm": {"ε1": 0.16, "ε2": 19}, "interband_ε2": {"0.5 eV": 26, "0.75 eV": 23, "1 eV": 26, "1.25 eV": 32, "1.5 eV": 26, "2 eV": 18, "3 eV": 13, "5 eV": 6.5}, "colour_CIELAB": {"L*": 76, "a*": 1, "b*": 1, "C*": 1}, "sunlight_absorbed_by_an_opaque_piece_percent": 44, "daylight_through_a_10_nm_film_percent": 25, "width_of_hyperbolic_range_eV": null, "absorption_of_a_small_sphere_in_water_um2_per_um3": {"400 to 700 nm": 16, "700 to 1350 nm": 5.2}, "mean_interband_ε2_from_800_to_2500_nm": 27}, "ground_state": {"method": "r²SCAN", "program": "dft", "energy_above_hull_meV_per_atom": 138, "magnetic_order": "antiferromagnetic"}, "notes_on_the_results": {"notes": ["The mean ε₁ first rises through zero at 0.92 eV, but with an ε₂ of 28 that is too damped to count as a plasmon. The lowest zero that is sharp, or has little loss, is the plasmon at 20.36 eV.", "Up to 8 eV, the mean ε₂ of the transitions between bands has local peaks of 32 at 1.2 eV and 20 at 7.0 eV. It is already over 1 at 0.3 eV, the lowest energy that is looked at, so no onset is given. A clear window, in which it stays under 1 just above the plasmon, is looked for only where the plasmon lies under 5 eV.", "At 633 nm, by axis, ε is −0.80 + 22i along c, 0.65 + 18i along b and 0.65 + 18i along a. Depending on the polarisation, the reflectance runs from 51 to 56%, a contrast of 5 points.", "Between 0.5 and 5 eV, a small sphere of it in water absorbs with its most prominent peak at 4.38 eV, where its cross-section for each volume is 42 μm² per μm³ and ε is 1.3 + 7.1i for the polarisation that absorbs most. The sphere's plasmon needs ε₁ near −3.5 and a small ε₂.", "From 1.90 eV to 2.61 eV, ε₁ is negative for one polarisation and positive for another, and that is the widest of several such stretches. But to count as hyperbolic it has to be larger in size than ε₂ in both, and no such range is 0.05 eV wide. Within that stretch it comes nearest at 2.52 eV, where ε is −1.9 + 17i along c and 2.1 + 18i along a.", "The order of its spins splits polarisations that the structure makes alike, so its contrast between polarisations and any hyperbolic range may owe something to that order, and aren't given as values.", "The remaining notes are on the crystal's structure and ground state.", "In its magnetic order, a distortion strains the crystal by up to 0.4%, which is averaged out in the structure that is given."]}, "run_times": {"this_property": ["r²SCAN single point with independent-particle optics (8 atoms, 864 k-points, 115 bands, k·p interpolation between the k-points, spin-polarised): 4.5 min on 4 vCPUs (AMD EPYC)."]}}